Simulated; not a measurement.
{"reaction": "TiCl3(SH) → TiCl3 + SH", "what": "Loss of SH from trichloro(sulfanyl)titanium as a radical, in the gas", "ligands": {"SH": "sulfanyl"}, "about": "Each species is calculated as one uncharged molecule in vacuum, in its lowest form found, whatever its form in a real solid, liquid or vapour. Molecules are chosen to fill series, and some have never been made.", "series": ["Loss of SH from MCl3(SH) as a radical, in the gas", "Loss of X from TiCl3X as a radical, in the gas", "Loss of SH from Ti(SH)Z3 as a radical, in the gas"], "method": {"program": "The DFT code, in Gaussian basis sets, with all electrons and scalar relativity (X2C).", "structures": "Shapes, conformers and spins were searched with the learned potential OrbMol-v2. The lowest few of each spin were then relaxed in PBE0-D3(BJ), which also gave the harmonic vibrations. That used x2c-TZVPPall on C and H, and the energies' basis on other atoms.", "energies": "Single points on those structures, each with a search for lower electronic states, in x2c-TZVPPall (quadruple zeta from K on) with added diffuse functions, and with no counterpoise correction. Open shells are unrestricted, and so is a singlet where that lowers it. Each species has the spin that is lowest in ωB97M-V, which is the main method. ωB97M(2) is a double hybrid. Its second-order term can fail badly for a partly filled d shell, above all in the first row.", "CCSD(T)": "On restricted Hartree–Fock orbitals, in x2c-TZVPPall, plus MP2's change on going to x2c-QZVPPall with added diffuse functions. Hf to Hg instead have cc-pwCVTZ-PP and cc-pwCVQZ-PP, with core potentials. The valence is correlated, with any shells just under it, and the rest is frozen. It isn't extrapolated to a complete basis.", "thermal_terms": "An ideal gas at 1 bar, of rigid rotors with PBE0-D3(BJ)'s unscaled harmonic vibrations. The entropy of modes under about 100 cm⁻¹ is damped by Grimme's formula. Only one conformer counts, so entropies and free energies of floppy molecules are rough. All the methods share these terms, and the spin–orbit shift.", "charges_and_bond_orders": "Intrinsic charges and spin populations come from the DFT code's own form of intrinsic atomic orbitals, and bond orders are Wiberg–Mayer indices in similar orbitals.", "spin_orbit_coupling": "Only degenerate radicals' first-order lowering is counted, from their PBE0 orbitals, or for a free atom from the DFT code's built-in PBE atom."}, "check_against_measurements": "This reaction counts as unchecked, as the check had too few cases like it. On 30 measured transition metals' bond enthalpies (nearly all to F, Cl or methyl, and none of them to Zr or Hf), ωB97M-V is off by a mean of 18 kJ/mol (4.8%), and passes the marks that were set beforehand.", "check_of_the_search": "Of 139 random reactions that were searched again, with 2.5 times the effort and other random starts, 0 of 263 species and 2 of 32 saddles came out over 4 kJ/mol lower. The largest fall in a barrier was 41 kJ/mol (13%). The reaction enthalpies moved by a mean of 0.1 kJ/mol (0.04%). That leaves out 1 whose repeat hadn't ended.", "doubts": ["Some of these results are doubtful; see the notes after them."], "products_less_reactants": {"enthalpy_at_298_K_kJ_per_mol": {"ωB97M-V": 247.0, "PBE0-D3(BJ)": 266.1, "r²SCAN-D4": 295.1, "ωB97M(2)": 277.9, "CCSD(T)": 274.2}, "agreement": "The 5 values agree on its sign. They span 48 kJ/mol, or 19% of ωB97M-V's.", "its_parts_kJ_per_mol": {"ωB97M-V electronic energy": 254.7, "spin–orbit shift": -2.3, "PBE0-D3(BJ) zero-point energy": -8.6, "heating to 298 K": 3.1}, "PBE0-D3(BJ)_entropy_at_298_K_J_per_mol_K": 142, "ωB97M-V_Gibbs_energy_at_1_bar_kJ_per_mol": {"298 K": 205, "500 K": 176, "700 K": 148}, "D3(BJ)_dispersion's_part_of_PBE0's_value_kJ_per_mol": 11.3}, "the_broken_bond_in_PBE0-D3(BJ)": {"ligand": "SH", "distances_Å": {"Ti–S": 2.254}, "bond_order": 1.16, "relaxed_force_constant_N_per_m": 220, "ligand's_intrinsic_charge_e": -0.2, "ligand's_Bader_charge_e": -0.4, "electronic_energy_to_part_the_unrelaxed_fragments_kJ_per_mol": 298, "their_relaxation_afterwards_kJ_per_mol": {"the rest": -24, "the ligand": 0}}, "ceilings_on_the_rate": {"method": "A rough ceiling, as no path was searched: the equilibrium constant, times the rate at which the two products would rejoin if every collision of hard spheres 5 Å across did so, and at most kT/h. A barrier to rejoining, a change of spin or the need to line up makes the real rate lower, perhaps by powers of ten. It's the forward rate alone, in the high-pressure limit, so a small molecule at a reactor's pressure can be far slower, and a surface far faster. The rates aren't checked against measurements, and an error of 10 kJ/mol changes one 8-fold at 300 °C. The methods share their entropies, whose error can be tenfold too, and isn't in the spread.", "200 °C": {"log10_of_the_rate_per_s": {"ωB97M-V": -10.0, "PBE0-D3(BJ)": -12.1, "r²SCAN-D4": -15.3, "ωB97M(2)": -13.4, "CCSD(T)": -13.0}, "spread_across_methods_in_powers_of_ten": 5.3, "in_ωB97M-V": {"set_by": "the products' parting", "ΔH_kJ_per_mol": 246, "log10_of_the_prefactor_of_exp(−ΔH/RT)_per_s": 17.2}}, "300 °C": {"log10_of_the_rate_per_s": {"ωB97M-V": -5.3, "PBE0-D3(BJ)": -7.0, "r²SCAN-D4": -9.7, "ωB97M(2)": -8.1, "CCSD(T)": -7.8}, "spread_across_methods_in_powers_of_ten": 4.4, "in_ωB97M-V": {"set_by": "the products' parting", "ΔH_kJ_per_mol": 245, "log10_of_the_prefactor_of_exp(−ΔH/RT)_per_s": 17.1}}, "400 °C": {"log10_of_the_rate_per_s": {"ωB97M-V": -2.0, "PBE0-D3(BJ)": -3.5, "r²SCAN-D4": -5.7, "ωB97M(2)": -4.4, "CCSD(T)": -4.1}, "spread_across_methods_in_powers_of_ten": 3.7, "in_ωB97M-V": {"set_by": "the products' parting", "ΔH_kJ_per_mol": 244, "log10_of_the_prefactor_of_exp(−ΔH/RT)_per_s": 17.0}}}, "species": [{"species": "TiCl3(SH)", "name": "trichloro(sulfanyl)titanium", "formula": "HCl3STi", "spin": "singlet", "starts_relaxed": {"by the learned potential": 24, "by DFT, until clearly higher": 3}, "in_PBE0-D3(BJ)": {"bonds_to_the_centre": [{"ligand": "Cl", "count": 2, "distances_Å": {"Ti–Cl": 2.173}, "bond_order": 1.04, "relaxed_force_constant_N_per_m": 258, "ligand's_intrinsic_charge_e": -0.32}, {"ligand": "Cl", "count": 1, "distances_Å": {"Ti–Cl": 2.162}, "bond_order": 1.1, "relaxed_force_constant_N_per_m": 268, "ligand's_intrinsic_charge_e": -0.29}, {"ligand": "SH", "count": 1, "distances_Å": {"Ti–S": 2.254}, "bond_order": 1.16, "relaxed_force_constant_N_per_m": 220, "ligand's_intrinsic_charge_e": -0.2}], "angles_degrees": {"Cl–Ti–Cl": [109, 112], "Cl–Ti–S": [104, 109]}, "centre's_charge_e": {"intrinsic": 1.15, "Bader": 2.01}, "dipole_moment_D": 0.84, "highest_filled_level_eV": -8.32, "orbital_gap_eV": 4.73, "zero_point_energy_kJ_per_mol": 34.6, "entropy_at_298_K_J_per_mol_K": 387, "strongest_harmonic_infrared_bands_[cm⁻¹,km/mol]": [[163, 17], [447, 72], [498, 267], [553, 59], [2667, 10]], "atoms_Å": "Ti 0.000 0.000 0.000; Cl 1.521 -0.542 -1.454; Cl -1.446 1.390 -0.808; Cl -0.934 -1.807 0.764; S 0.959 1.122 1.703; H 1.742 0.058 1.976"}}, {"species": "TiCl3", "name": "titanium trichloride", "formula": "Cl3Ti", "spin": "doublet", "⟨S²⟩_in_ωB97M-V": 0.753, "starts_relaxed": {"by the learned potential": 16, "by DFT, until clearly higher": 5}, "in_PBE0-D3(BJ)": {"bonds_to_the_centre": [{"ligand": "Cl", "count": 3, "distances_Å": {"Ti–Cl": 2.19}, "bond_order": 0.99, "relaxed_force_constant_N_per_m": 248, "ligand's_intrinsic_charge_e": -0.4}], "angles_degrees": {"Cl–Ti–Cl": [120]}, "centre's_charge_e": {"intrinsic": 1.18, "Bader": 1.81}, "centre's_intrinsic_spin_population": 1.08, "dipole_moment_D": 0.0, "highest_filled_level_eV": -7.67, "orbital_gap_eV": 4.49, "zero_point_energy_kJ_per_mol": 9.9, "entropy_at_298_K_J_per_mol_K": 333, "strongest_harmonic_infrared_bands_[cm⁻¹,km/mol]": [[503, 340]], "atoms_Å": "Ti 0.000 0.000 0.000; Cl 0.498 -2.129 0.122; Cl -1.982 0.623 -0.694; Cl 1.484 1.506 0.572"}}, {"species": "SH", "name": "sulfanyl radical", "formula": "HS", "smiles": "[SH]", "spin": "doublet", "⟨S²⟩_in_ωB97M-V": 0.753}], "notes_on_the_results": {"doubts": ["ωB97M-V's reaction energy is 27 kJ/mol below CCSD(T)'s 282 (both electronic), so the main value is unsure."]}, "run_times": ["search over shapes, conformers and spins, with the learned potential OrbMol-v2, 3 runs (2 to 6 atoms): 11 to 34 s each on 4 vCPUs (AMD EPYC).", "PBE0-D3(BJ) relaxations and vibrations, in the DFT code, 3 runs (2 to 6 atoms): 5 to 458 s each on 4 vCPUs (AMD EPYC).", "single points in four functionals, with PBE0's charges and bond orders, in the DFT code, 3 runs (2 to 6 atoms): 8 to 110 s each on 4 vCPUs (AMD EPYC).", "CCSD(T) in a triple-zeta basis, and MP2 in a quadruple-zeta one, in the DFT code, 2 runs (4 to 6 atoms): 55 to 104 s each on 8 vCPUs (AMD EPYC).", "CCSD(T) in a triple-zeta basis, and MP2 in a quadruple-zeta one, in the DFT code (2 atoms): 4 s on 4 vCPUs (AMD EPYC).", "PBE0-D3(BJ) single points of the two unrelaxed fragments, in the DFT code (4 atoms): 11 s on 4 vCPUs (AMD EPYC)."]}